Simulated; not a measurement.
{"formula": "Cu2Au2Zn3", "space_group": "R-3m", "property": "relaxed structure and formation energy", "method": {"name": "r²SCAN", "program": "our DFT code", "known_error": "On alloys and other crystals with few anions or none in our tests, it missed measured formation enthalpies by 0.05 eV per atom and volumes by 1.5% on average. Its competing phases and elements may have used any of our builds. Put on one zero, their energies agreed within 0.13 meV per atom in nine of ten, but about one magnetic run in fifty ended in another state."}, "notes": ["A learned potential took the relaxation's first steps, and DFT finished it. No distortion of lower symmetry was looked for, except any that an order of spins or orbitals brings, so the crystal may be unstable against one.", "The values with spin–orbit coupling rest on a further run, with no atom moved. All the others leave it out. In our tests on six compounds, our DFT code and VASP differed by 0.01 eV per atom on average in the coupling's effect on the formation energy.", "The hull is built from a list of measured and predicted phases of these elements, in the same method. Most of those were relaxed by a learned potential and then loosely by DFT, which in a few left the potential's cell as it was.", "In our tests the cohesive energies of 22 transition metals missed by 0.4 eV per atom on average, and a compound carries its elements' errors in proportion.", "The states at the Fermi level are averaged over about 0.1 eV.", "A label such as Zn1 counts that element's sites, in the structure's order.", "The formation energy is relative to fcc Cu, fcc Au and hcp Zn.", "Our list of phases has no other structure of this formula, so none was compared."], "structure": {"cell": {"a": 4.343, "c": 18.403}, "sites": [["Cu", "6c", 0, 0, 0.1411], ["Au", "6c", 0, 0, 0.4227], ["Zn", "3a", 0, 0, 0], ["Zn", "6c", 0, 0, 0.2773]], "relaxed_in": "r²SCAN", "before_relaxation": {"source": "a calculated one from the Alexandria database", "space_group": "R-3m", "cell": {"a": 4.418, "c": 18.652}, "sites": [["Cu", "6c", 0, 0, 0.1398], ["Au", "6c", 0, 0, 0.4227], ["Zn", "3a", 0, 0, 0], ["Zn", "6c", 0, 0, 0.2766]]}}, "values": {"formation_energy_eV_per_atom": -0.099, "energy_above_hull_meV_per_atom": 71, "cohesive_energy_eV_per_atom": 2.82, "band_gap_eV": 0.0, "states_at_fermi_level_per_eV_per_atom": 0.25, "unenhanced_sommerfeld_coefficient_mJ_per_K2_per_mol_of_atoms": 0.58, "density_g_per_cm3": 11.88, "volume_Å3_per_atom": 14.32, "magnetic_order": "none", "formation_energy_with_spin_orbit_eV_per_atom": -0.11, "band_gap_with_spin_orbit_eV": 0.0, "states_at_fermi_level_with_spin_orbit_per_eV_per_atom": 0.25, "dimensions_of_bonding": 3, "is_polar": false, "nearest_neighbours_Å": {"Cu–Zn": 2.51, "Au–Zn": 2.58}, "neighbours": {"Cu": "5 Zn (1 at 2.51, 1 at 2.60 and 3 at 2.96 Å), 3 Cu at 2.68 Å and 3 Au at 2.68 Å", "Au": "7 Zn (3 at 2.58, 1 at 2.67 and 3 at 3.00 Å), 3 Cu at 2.68 Å and 1 Au at 2.85 Å", "Zn1": "2 Cu at 2.60 Å, 6 Zn at 2.71 Å and 6 Au at 3.00 Å", "Zn2": "4 Cu (1 at 2.51 and 3 at 2.96 Å), 4 Au (3 at 2.58 and 1 at 2.67 Å) and 3 Zn at 2.71 Å"}, "lowest_mixture_of_other_formulas": [{"formula": "AuZn", "space_group": "P2_13", "share_of_atoms": 0.429, "formation_energy_eV_per_atom": -0.232, "structure_is_by_analogy": true}, {"formula": "CuAuZn2", "space_group": "I-4m2", "share_of_atoms": 0.286, "formation_energy_eV_per_atom": -0.172, "structure_is_from": "Alexandria"}, {"formula": "Cu3Zn", "space_group": "I4/mmm", "share_of_atoms": 0.286, "formation_energy_eV_per_atom": -0.076, "structure_is_by_analogy": true}], "energy_above_that_mixture_meV_per_atom": 71}, "notes_on_the_results": {"notes": ["The AuZn in the mixture lies 10 meV per atom below a measured form, which is in space group Pm-3m (COD 1510322).", "The CuAuZn₂ in the mixture lies 15 meV per atom below a measured form, which is in space group Fm-3m (COD 1510118).", "No lower state came from starting with parallel spins."]}, "run_times": {"relaxation_and_ground_state": ["The learned potential PET-MAD, first guess at the structure, which DFT may not use (7 atoms): 13 s on 4 vCPUs (AMD EPYC).", "Our DFT code, r²SCAN single point, 5 runs (7 atoms): from 7 s (108 k-points, spin-polarised) to 16 s (1,323 k-points) on 4 vCPUs, summing to 48 s.", "Our DFT code, r²SCAN relaxation (7 atoms, 392 k-points, 4 steps): 12 s on 4 vCPUs (Intel Xeon).", "Our DFT code, r²SCAN relaxation (7 atoms, 1,323 k-points, 4 steps): 11 s on 16 vCPUs (AMD EPYC).", "Our DFT code, r²SCAN single point with band energies (7 atoms, 500 k-points, bands at 278 k-points): 9 s on 16 vCPUs (AMD EPYC).", "Our DFT code, r²SCAN single point with density of states (7 atoms, 196 k-points, 1,568-point k-mesh for the density of states): 15 s on 4 vCPUs (Intel Xeon).", "Our DFT code, r²SCAN+SOC single point with density of states (7 atoms, 196 k-points, 1,568-point k-mesh for the density of states): 17 s on 16 vCPUs (AMD EPYC).", "Together these used 16 vCPU-minutes."]}}